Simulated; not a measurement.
{"formula": "Ca3Al2TiO8", "space_group": "P2_1", "property": "spin–orbit splittings at the band edges", "method": {"name": "r²SCAN with spin–orbit coupling", "program": "dft", "known_error": "In our tests on 11 semiconductors with no atom heavier than tellurium, r²SCAN's split-off energies were typically 5% under the measured ones (in Carrier and Wei, arXiv:cond-mat/0403409), while its gaps are usually too narrow, and its spin splittings have had only one test against measurement (Sakano et al., arXiv:1205.3005)."}, "notes": ["The bands, and so the gap, were made self-consistent with spin–orbit coupling, with no atom moved.", "Coordinates of k are in the reciprocal axes of the conventional cell.", "The remaining notes are on the crystal's structure and ground state.", "In a wide-gap oxide of Ti, V, Nb, Ta, Mo or W, the gap in r²SCAN is typically 0 to 15% below the measured edge of absorption, by our tests."], "structure": {"cell": {"a": 5.45, "b": 5.316, "c": 10.895, "beta": 90.22}, "sites": [["Ca", "2a", 0.2199, 0, 0.1863], ["Ca", "2a", 0.2231, 0.9976, 0.8121], ["Ca", "2a", 0.2353, 0.9877, 0.5005], ["Al", "2a", 0.2563, 0.4907, 0.6747], ["Al", "2a", 0.3246, 0.5387, 0.9977], ["Ti", "2a", 0.2635, 0.4908, 0.3354], ["O", "2a", 0.0044, 0.7366, 0.6545], ["O", "2a", 0.0055, 0.2424, 0.6549], ["O", "2a", 0.1797, 0.4706, 0.136], ["O", "2a", 0.1909, 0.4778, 0.8548], ["O", "2a", 0.3163, 0.4895, 0.5028], ["O", "2a", 0.3925, 0.8693, 0.0002], ["O", "2a", 0.495, 0.7407, 0.6966], ["O", "2a", 0.4967, 0.7466, 0.3029]], "relaxed_in": "r²SCAN", "starting_structure": "a guess, made by putting other elements into another crystal's structure, and relaxing or resizing it with learned potentials"}, "values": {"r²SCAN_gap_without_the_coupling_eV": 3.56, "r²SCAN_gap_with_the_coupling_eV": 3.56, "valence_top_at": "zone-boundary point k = (0, 0, 0.5)", "conduction_bottom_at": "zone-boundary point k = (0, 0, 0.5)", "valence_spin_splitting_meV": 0, "valence_spin_splitting_coefficient_α_eV_Å": "under 0.05", "conduction_spin_splitting_meV": 0, "conduction_spin_splitting_coefficient_α_eV_Å": "under 0.05"}, "ground_state": {"method": "r²SCAN", "program": "dft", "energy_above_hull_meV_per_atom": 0, "magnetic_order": "none"}, "notes_on_the_results": {"notes": ["Without the coupling, neither edge is a threefold level that lies clear of the other bands, so no split-off energy is given.", "Spins at the valence edge: the band's two branches lie within 1 meV of each other. Near the zone-boundary point k = (0, 0, 0.5) they have no splitting that is linear in k, or one with a coefficient under 0.05 eV Å.", "Spins at the conduction edge: the band's two branches lie within 1 meV of each other. Near the zone-boundary point k = (0, 0, 0.5) they have no splitting that is linear in k, or one with a coefficient under 0.05 eV Å. The fit gives about 0.005, which is too small to be resolved here."]}, "run_times": {"this_property": ["r²SCAN+SOC single point with band energies (28 atoms, 36 k-points, with a search for the band edges over many further k-points): 99 s on 16 vCPUs (AMD EPYC)."]}}